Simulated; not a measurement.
{"material": "amorphous Ba₀.₈Hf₀.₂O₁.₂ on 4H-SiC", "family": "amorphous insulators on GaN and silicon carbide", "design": {"channel": "4H-SiC", "host": "Ba", "guest": "Hf", "share": 0.2, "nitrogen": 0}, "what": "one periodic stack of amorphous Ba₀.₈Hf₀.₂O₁.₂ and 4H-SiC(0001), with two interfaces", "formula": "Ba32Hf8C120H24O60Si120", "method": "Quenched from the melt with the learned potential PET-MAD, and partly relaxed in r²SCAN with the channel's inner planes held. The barriers use this stack's line-up, HSE06 edges for the channel, and dielectric-dependent PBE0 edges for the vibrating glass. The channel is two mirrored halves, whose backs are capped with hydrogen and face each other across a gap.", "check_against_measurements": {"summary": "Barriers for holes were compared with 18 photoemission values from three groups, mostly of simple oxides on GaN. A change of insulator within one group's values was 0.63 eV off, against 1.03 eV for predicting no change, but among the metal oxides alone it was hardly better than predicting no change. Barriers for electrons failed the same check (1.6 eV off, no better than no change), and oxynitrides, the interface's own dipole and the other properties are unchecked.", "properties": {"barrier for holes": {"bar": "missed, with an error in a change of 0.63 eV, where 0.5 was allowed and predicting no change gives 1.03", "least_change_taken_as_resolved": "0.65 eV"}}, "failed": {"barrier for electrons": "an error in a change of 1.63 eV, against a bar of 0.50 and 1.60 for predicting no change"}}, "known_limit": "Against 12 measured cases on GaN and SiC, ten of this method's conduction edges were within about 0.8 eV, as often high as low. MgO's was about 3 eV too low, and that of an oxide of Al and Ti 1.5 eV too high. So a change in the barrier for electrons between insulators was no better than predicting none.", "caveats": ["By our own rule, a cell is partly crystallised if its cations' strongest Bragg peak is over half a perfect crystal's. Glassy ones have 0.15 to 0.4 of it, and some lie between.", "The hybrid's gaps of these glasses can miss those of real films by about 2 eV either way. Silica's is 9.9 eV against a measured 8.9 (Afanas'ev and Stesmans, 2000), and MgO's barriers on GaN are 2.3 eV for holes and 0.1 for electrons, against a measured 1.2 and 2.8 (Supardan and colleagues, 2019)."], "quench_ps": 13.8, "partly_crystallised": false, "strongest_bragg_peak_of_the_cations": 0.292, "barriers_ev": {"electrons": 0.906, "holes": 0.18}, "r2scan_gap_at_one_k_point_ev": 1.162, "largest_force_left_ev_angstrom": 0.063, "structure_from_learned_potential": {"lattice_angstrom": [[9.228, 5.328, 0.0], [-9.228, 5.328, 0.0], [0.0, 0.0, 50.352]], "sites_fractional": [["Si", 0.9966, 0.5062, 0.5466], ["Si", 0.1703, 0.8355, 0.5361], ["Si", 0.9997, 0.0029, 0.5332], ["Si", 0.17, 0.3328, 0.545], ["Si", 0.3361, 0.6667, 0.5467], ["Si", 0.3169, 0.1502, 0.5454], ["Si", 0.5015, 0.5048, 0.5462], ["Si", 0.6638, 0.8327, 0.5467], ["Si", 0.497, 0.9975, 0.5455], ["Si", 0.6621, 0.3321, 0.5481], ["Si", 0.835, 0.6741, 0.5452], ["Si", 0.839, 0.1732, 0.5461], ["C", 0.1677, 0.6665, 0.5326], ["C", 0.3356, 0.0005, 0.5301], ["C", 0.1665, 0.1683, 0.5298], ["C", 0.3342, 0.5015, 0.5325], ["C", 0.4995, 0.8327, 0.5326], ["C", 0.4916, 0.3277, 0.5349], ["C", 0.6679, 0.6699, 0.5323], ["C", 0.8307, 0.0003, 0.5324], ["C", 0.6671, 0.1675, 0.5337], ["C", 0.8291, 0.5018, 0.5333], ["C", 0.0023, 0.8352, 0.5302], ["C", 0.0034, 0.3398, 0.5331], ["Si", 0.1674, 0.6656, 0.494], ["Si", 0.3352, 0.0011, 0.4931], ["Si", 0.1683, 0.1688, 0.4928], ["Si", 0.334, 0.5009, 0.495], ["Si", 0.4999, 0.8325, 0.495], ["Si", 0.4988, 0.3325, 0.4958], ["Si", 0.6658, 0.6663, 0.4949], ["Si", 0.831, 0.0, 0.4937], ["Si", 0.6671, 0.1676, 0.4955], ["Si", 0.8312, 0.4989, 0.4953], ["Si", 0.9998, 0.8324, 0.4922], ["Si", 0.0002, 0.3351, 0.4952], ["C", 0.1667, 0.5, 0.4819], ["C", 0.3333, 0.8333, 0.4819], ["C", 0.1667, 1.0, 0.4819], ["C", 0.3333, 0.3333, 0.4819], ["C", 0.5, 0.6667, 0.4819], ["C", 0.5, 0.1667, 0.4819], ["C", 0.6667, 0.5, 0.4819], ["C", 0.8333, 0.8333, 0.4819], ["C", 0.6667, 1.0, 0.4819], ["C", 0.8333, 0.3333, 0.4819], ["C", 0.0, 0.6667, 0.4819], ["C", 0.0, 0.1667, 0.4819], ["Si", 0.1667, 0.5, 0.4442], ["Si", 0.3333, 0.8333, 0.4442], ["Si", 0.1667, 1.0, 0.4442], ["Si", 0.3333, 0.3333, 0.4442], ["Si", 0.5, 0.6667, 0.4442], ["Si", 0.5, 0.1667, 0.4442], ["Si", 0.6667, 0.5, 0.4442], ["Si", 0.8333, 0.8333, 0.4442], ["Si", 0.6667, 1.0, 0.4442], ["Si", 0.8333, 0.3333, 0.4442], ["Si", 0.0, 0.6667, 0.4442], ["Si", 0.0, 0.1667, 0.4442], ["C", 0.1667, 0.6667, 0.4317], ["C", 0.3333, 0.0, 0.4317], ["C", 0.1667, 0.1667, 0.4317], ["C", 0.3333, 0.5, 0.4317], ["C", 0.5, 0.8333, 0.4317], ["C", 0.5, 0.3333, 0.4317], ["C", 0.6667, 0.6667, 0.4317], ["C", 0.8333, 0.0, 0.4317], ["C", 0.6667, 0.1667, 0.4317], ["C", 0.8333, 0.5, 0.4317], ["C", 0.0, 0.8333, 0.4317], ["C", 0.0, 0.3333, 0.4317], ["Si", 0.1667, 0.6667, 0.3942], ["Si", 0.3333, 0.0, 0.3942], ["Si", 0.1667, 0.1667, 0.3942], ["Si", 0.3333, 0.5, 0.3942], ["Si", 0.5, 0.8333, 0.3942], ["Si", 0.5, 0.3333, 0.3942], ["Si", 0.6667, 0.6667, 0.3942], ["Si", 0.8333, 0.0, 0.3942], ["Si", 0.6667, 0.1667, 0.3942], ["Si", 0.8333, 0.5, 0.3942], ["Si", 0.0, 0.8333, 0.3942], ["Si", 0.0, 0.3333, 0.3942], ["C", 1.0, 0.5, 0.3818], ["C", 0.1667, 0.8333, 0.3818], ["C", 0.0, 0.0, 0.3818], ["C", 0.1667, 0.3333, 0.3818], ["C", 0.3333, 0.6667, 0.3818], ["C", 0.3333, 0.1667, 0.3818], ["C", 0.5, 0.5, 0.3818], ["C", 0.6667, 0.8333, 0.3818], ["C", 0.5, 1.0, 0.3818], ["C", 0.6667, 0.3333, 0.3818], ["C", 0.8333, 0.6667, 0.3818], ["C", 0.8333, 0.1667, 0.3818], ["Si", 1.0, 0.5, 0.3442], ["Si", 0.1667, 0.8333, 0.3442], ["Si", 0.0, 0.0, 0.3442], ["Si", 0.1667, 0.3333, 0.3442], ["Si", 0.3333, 0.6667, 0.3442], ["Si", 0.3333, 0.1667, 0.3442], ["Si", 0.5, 0.5, 0.3442], ["Si", 0.6667, 0.8333, 0.3442], ["Si", 0.5, 1.0, 0.3442], ["Si", 0.6667, 0.3333, 0.3442], ["Si", 0.8333, 0.6667, 0.3442], ["Si", 0.8333, 0.1667, 0.3442], ["C", 0.1667, 0.6667, 0.3317], ["C", 0.3333, 0.0, 0.3317], ["C", 0.1667, 0.1667, 0.3317], ["C", 0.3333, 0.5, 0.3317], ["C", 0.5, 0.8333, 0.3317], ["C", 0.5, 0.3333, 0.3317], ["C", 0.6667, 0.6667, 0.3317], ["C", 0.8333, 0.0, 0.3317], ["C", 0.6667, 0.1667, 0.3317], ["C", 0.8333, 0.5, 0.3317], ["C", 0.0, 0.8333, 0.3317], ["C", 0.0, 0.3333, 0.3317], ["H", 0.1667, 0.6667, 0.3105], ["H", 0.3333, 0.0, 0.3105], ["H", 0.1667, 0.1667, 0.3105], ["H", 0.3333, 0.5, 0.3105], ["H", 0.5, 0.8333, 0.3105], ["H", 0.5, 0.3333, 0.3105], ["H", 0.6667, 0.6667, 0.3105], ["H", 0.8333, 0.0, 0.3105], ["H", 0.6667, 0.1667, 0.3105], ["H", 0.8333, 0.5, 0.3105], ["H", 0.0, 0.8333, 0.3105], ["H", 0.0, 0.3333, 0.3105], ["Si", 0.9999, 0.5033, 0.9982], ["Si", 0.1681, 0.8347, 0.0073], ["Si", 0.9976, 0.0008, 0.9998], ["Si", 0.1645, 0.3334, 0.9992], ["Si", 0.3376, 0.6691, 0.9981], ["Si", 0.3302, 0.1707, 0.9995], ["Si", 0.4965, 0.4999, 0.999], ["Si", 0.6661, 0.8324, 0.0105], ["Si", 0.5035, 0.0027, 0.9984], ["Si", 0.6656, 0.3376, 0.9966], ["Si", 0.8297, 0.6644, 0.9977], ["Si", 0.8304, 0.1673, 0.9981], ["C", 0.1698, 0.6682, 0.0122], ["C", 0.3354, 0.0034, 0.0119], ["C", 0.1628, 0.1658, 0.0128], ["C", 0.3316, 0.5011, 0.012], ["C", 0.4997, 0.8353, 0.0131], ["C", 0.4991, 0.3346, 0.0117], ["C", 0.6663, 0.6645, 0.0129], ["C", 0.8337, 0.0017, 0.0131], ["C", 0.6659, 0.1703, 0.0112], ["C", 0.8324, 0.5018, 0.0113], ["C", 0.9979, 0.8326, 0.0114], ["C", 0.9979, 0.3344, 0.0114], ["Si", 0.1669, 0.6655, 0.0503], ["Si", 0.3349, 0.0019, 0.0504], ["Si", 0.1663, 0.1672, 0.0499], ["Si", 0.3326, 0.4996, 0.0495], ["Si", 0.499, 0.8337, 0.0509], ["Si", 0.4999, 0.3336, 0.0493], ["Si", 0.6663, 0.6644, 0.0508], ["Si", 0.8347, 0.0022, 0.051], ["Si", 0.6671, 0.1686, 0.049], ["Si", 0.8326, 0.4994, 0.049], ["Si", 0.9991, 0.8328, 0.0503], ["Si", 0.999, 0.3337, 0.0492], ["C", 0.1667, 0.5, 0.0624], ["C", 0.3333, 0.8333, 0.0624], ["C", 0.1667, 1.0, 0.0624], ["C", 0.3333, 0.3333, 0.0624], ["C", 0.5, 0.6667, 0.0624], ["C", 0.5, 0.1667, 0.0624], ["C", 0.6667, 0.5, 0.0624], ["C", 0.8333, 0.8333, 0.0624], ["C", 0.6667, 1.0, 0.0624], ["C", 0.8333, 0.3333, 0.0624], ["C", 0.0, 0.6667, 0.0624], ["C", 0.0, 0.1667, 0.0624], ["Si", 0.1667, 0.5, 0.1], ["Si", 0.3333, 0.8333, 0.1], ["Si", 0.1667, 1.0, 0.1], ["Si", 0.3333, 0.3333, 0.1], ["Si", 0.5, 0.6667, 0.1], ["Si", 0.5, 0.1667, 0.1], ["Si", 0.6667, 0.5, 0.1], ["Si", 0.8333, 0.8333, 0.1], ["Si", 0.6667, 1.0, 0.1], ["Si", 0.8333, 0.3333, 0.1], ["Si", 0.0, 0.6667, 0.1], ["Si", 0.0, 0.1667, 0.1], ["C", 0.1667, 0.6667, 0.1125], ["C", 0.3333, 0.0, 0.1125], ["C", 0.1667, 0.1667, 0.1125], ["C", 0.3333, 0.5, 0.1125], ["C", 0.5, 0.8333, 0.1125], ["C", 0.5, 0.3333, 0.1125], ["C", 0.6667, 0.6667, 0.1125], ["C", 0.8333, 0.0, 0.1125], ["C", 0.6667, 0.1667, 0.1125], ["C", 0.8333, 0.5, 0.1125], ["C", 0.0, 0.8333, 0.1125], ["C", 0.0, 0.3333, 0.1125], ["Si", 0.1667, 0.6667, 0.15], ["Si", 0.3333, 0.0, 0.15], ["Si", 0.1667, 0.1667, 0.15], ["Si", 0.3333, 0.5, 0.15], ["Si", 0.5, 0.8333, 0.15], ["Si", 0.5, 0.3333, 0.15], ["Si", 0.6667, 0.6667, 0.15], ["Si", 0.8333, 0.0, 0.15], ["Si", 0.6667, 0.1667, 0.15], ["Si", 0.8333, 0.5, 0.15], ["Si", 0.0, 0.8333, 0.15], ["Si", 0.0, 0.3333, 0.15], ["C", 1.0, 0.5, 0.1624], ["C", 0.1667, 0.8333, 0.1624], ["C", 0.0, 0.0, 0.1624], ["C", 0.1667, 0.3333, 0.1624], ["C", 0.3333, 0.6667, 0.1624], ["C", 0.3333, 0.1667, 0.1624], ["C", 0.5, 0.5, 0.1624], ["C", 0.6667, 0.8333, 0.1624], ["C", 0.5, 1.0, 0.1624], ["C", 0.6667, 0.3333, 0.1624], ["C", 0.8333, 0.6667, 0.1624], ["C", 0.8333, 0.1667, 0.1624], ["Si", 1.0, 0.5, 0.2], ["Si", 0.1667, 0.8333, 0.2], ["Si", 0.0, 0.0, 0.2], ["Si", 0.1667, 0.3333, 0.2], ["Si", 0.3333, 0.6667, 0.2], ["Si", 0.3333, 0.1667, 0.2], ["Si", 0.5, 0.5, 0.2], ["Si", 0.6667, 0.8333, 0.2], ["Si", 0.5, 1.0, 0.2], ["Si", 0.6667, 0.3333, 0.2], ["Si", 0.8333, 0.6667, 0.2], ["Si", 0.8333, 0.1667, 0.2], ["C", 0.1667, 0.6667, 0.2125], ["C", 0.3333, 0.0, 0.2125], ["C", 0.1667, 0.1667, 0.2125], ["C", 0.3333, 0.5, 0.2125], ["C", 0.5, 0.8333, 0.2125], ["C", 0.5, 0.3333, 0.2125], ["C", 0.6667, 0.6667, 0.2125], ["C", 0.8333, 0.0, 0.2125], ["C", 0.6667, 0.1667, 0.2125], ["C", 0.8333, 0.5, 0.2125], ["C", 0.0, 0.8333, 0.2125], ["C", 0.0, 0.3333, 0.2125], ["H", 0.1667, 0.6667, 0.2338], ["H", 0.3333, 0.0, 0.2338], ["H", 0.1667, 0.1667, 0.2338], ["H", 0.3333, 0.5, 0.2338], ["H", 0.5, 0.8333, 0.2338], ["H", 0.5, 0.3333, 0.2338], ["H", 0.6667, 0.6667, 0.2338], ["H", 0.8333, 0.0, 0.2338], ["H", 0.6667, 0.1667, 0.2338], ["H", 0.8333, 0.5, 0.2338], ["H", 0.0, 0.8333, 0.2338], ["H", 0.0, 0.3333, 0.2338], ["O", 0.8798, 0.8183, 0.7932], ["O", 0.3724, 0.4211, 0.7893], ["Ba", 0.52, 0.5096, 0.6711], ["O", 0.1811, 0.0068, 0.9241], ["Ba", 0.6112, 0.2037, 0.853], ["O", 0.3389, 0.5853, 0.7114], ["O", 0.818, 0.671, 0.9658], ["O", 0.8091, 0.5477, 0.9105], ["O", 0.3563, 0.5121, 0.6295], ["O", 0.7258, 0.4882, 0.6923], ["O", 0.4113, 0.0112, 0.8824], ["O", 0.4115, 0.2639, 0.8397], ["O", 0.0966, 0.1468, 0.8304], ["O", 0.1196, 0.2291, 0.71], ["Ba", 0.3698, 0.7786, 0.6759], ["O", 0.5082, 0.8424, 0.6291], ["O", 0.9524, 0.638, 0.7287], ["O", 0.0486, 0.9053, 0.6333], ["Ba", 0.0922, 0.4121, 0.6092], ["O", 0.0417, 0.3556, 0.7875], ["Ba", 0.4002, 0.3008, 0.6064], ["O", 0.2584, 0.0875, 0.5751], ["O", 0.0837, 0.6376, 0.7869], ["Ba", 0.5464, 0.1257, 0.7746], ["O", 0.181, 0.3047, 0.576], ["Hf", 0.8957, 0.102, 0.7141], ["Ba", 0.9751, 0.9988, 0.5959], ["Hf", 0.2816, 0.2382, 0.8106], ["O", 0.7565, 0.2298, 0.8116], ["O", 0.5178, 0.8674, 0.7817], ["Ba", 0.0535, 0.7332, 0.9328], ["Ba", 0.0825, 0.3912, 0.6743], ["O", 0.7481, 0.523, 0.8481], ["O", 0.3571, 0.6857, 0.9668], ["Hf", 0.9251, 0.4328, 0.8011], ["Hf", 0.1412, 0.14, 0.944], ["Ba", 0.4657, 0.1253, 0.9294], ["O", 0.3357, 0.6637, 0.5791], ["O", 0.9823, 0.9938, 0.9675], ["O", 0.0038, 0.5348, 0.5781], ["Ba", 0.5841, 0.7953, 0.7388], ["Ba", 0.1958, 0.0557, 0.8755], ["O", 0.5141, 0.5292, 0.5781], ["Ba", 0.7855, 0.9196, 0.6563], ["Ba", 0.0772, 0.8224, 0.8163], ["O", 0.9273, 0.9376, 0.6981], ["Ba", 0.3131, 0.6216, 0.8029], ["O", 0.2743, 0.0891, 0.7867], ["O", 0.9335, 0.1793, 0.6412], ["O", 0.7837, 0.4346, 0.7723], ["O", 0.6645, 0.3508, 0.9643], ["Ba", 0.0168, 0.883, 0.7472], ["O", 0.8572, 0.1718, 0.5777], ["Ba", 0.3534, 0.3568, 0.739], ["O", 0.6589, 0.3327, 0.5805], ["Hf", 0.7387, 0.485, 0.7328], ["O", 0.26, 0.9161, 0.6911], ["Ba", 0.2281, 0.8176, 0.6075], ["Hf", 0.9053, 0.5474, 0.8722], ["O", 0.468, 0.9877, 0.5768], ["O", 0.1, 0.6154, 0.6456], ["O", 0.8595, 0.0263, 0.7495], ["Hf", 0.5064, 0.6798, 0.608], ["O", 0.11, 0.5647, 0.9019], ["Hf", 0.648, 0.5202, 0.9363], ["O", 0.8879, 0.2931, 0.7104], ["Ba", 0.8595, 0.0576, 0.7984], ["O", 0.6664, 0.8417, 0.5788], ["O", 0.5019, 0.9888, 0.9671], ["O", 0.1652, 0.3215, 0.9672], ["O", 0.461, 0.2697, 0.6544], ["O", 0.639, 0.5857, 0.7447], ["Ba", 0.3091, 0.5102, 0.9298], ["O", 0.0507, 0.7685, 0.8704], ["Ba", 0.0748, 0.3398, 0.8624], ["Ba", 0.2858, 0.7464, 0.8708], ["O", 0.5099, 0.5171, 0.9674], ["O", 0.0132, 0.5226, 0.8383], ["O", 0.3148, 0.1657, 0.9677], ["O", 0.6831, 0.9878, 0.698], ["Ba", 0.613, 0.201, 0.6889], ["O", 0.1047, 0.2302, 0.913], ["O", 0.8372, 0.3335, 0.8803], ["O", 0.8709, 0.7238, 0.5757], ["O", 0.6052, 0.6648, 0.9191], ["Ba", 0.0876, 0.5075, 0.741], ["O", 0.6611, 0.6701, 0.6301], ["O", 0.8225, 0.144, 0.9667], ["O", 0.4811, 0.3651, 0.9166], ["Ba", 0.9822, 0.716, 0.6785], ["Ba", 0.669, 0.5724, 0.798], ["Ba", 0.6621, 0.1069, 0.6096], ["O", 0.556, 0.2782, 0.7325], ["Ba", 0.8157, 0.5611, 0.6124], ["O", 0.3377, 0.5522, 0.8516], ["Ba", 0.1956, 0.087, 0.672], ["Ba", 0.9035, 0.3386, 0.9297], ["O", 0.0153, 0.5244, 0.9668], ["Ba", 0.5308, 0.5101, 0.8714], ["Ba", 0.6562, 0.8715, 0.9481]]}, "structure_after_r2scan": {"lattice_angstrom": [[9.228, 5.328, 0.0], [-9.228, 5.328, 0.0], [0.0, 0.0, 50.352]], "sites_fractional": [["Si", 0.9976, 0.5042, 0.5464], ["Si", 0.1703, 0.8353, 0.5364], ["Si", 1.0, 0.0017, 0.5347], ["Si", 0.1709, 0.3313, 0.5448], ["Si", 0.3366, 0.6647, 0.5465], ["Si", 0.3161, 0.1477, 0.545], ["Si", 0.501, 0.5019, 0.5457], ["Si", 0.6635, 0.8301, 0.5467], ["Si", 0.4971, 0.996, 0.5456], ["Si", 0.663, 0.3302, 0.5479], ["Si", 0.8345, 0.6713, 0.5449], ["Si", 0.8386, 0.1709, 0.546], ["C", 0.1681, 0.6664, 0.5327], ["C", 0.3361, 0.999, 0.5299], ["C", 0.1658, 0.1662, 0.5295], ["C", 0.3344, 0.5, 0.5321], ["C", 0.4998, 0.8315, 0.5326], ["C", 0.4921, 0.326, 0.5347], ["C", 0.6675, 0.6676, 0.5322], ["C", 0.8307, 0.9983, 0.5323], ["C", 0.6673, 0.1658, 0.5336], ["C", 0.8299, 0.5, 0.5332], ["C", 0.0018, 0.834, 0.53], ["C", 0.0036, 0.3379, 0.533], ["Si", 0.1676, 0.666, 0.4941], ["Si", 0.3353, 0.0007, 0.4931], ["Si", 0.1676, 0.1681, 0.4928], ["Si", 0.334, 0.5007, 0.495], ["Si", 0.5001, 0.8322, 0.4952], ["Si", 0.4985, 0.3318, 0.4959], ["Si", 0.6656, 0.6659, 0.495], ["Si", 0.8314, 0.9997, 0.4939], ["Si", 0.6671, 0.1671, 0.4956], ["Si", 0.8311, 0.4985, 0.4954], ["Si", 0.9997, 0.8325, 0.4923], ["Si", 0.0002, 0.3348, 0.4953], ["C", 0.1667, 0.5, 0.4819], ["C", 0.3333, 0.8333, 0.4819], ["C", 0.1667, 1.0, 0.4819], ["C", 0.3333, 0.3333, 0.4819], ["C", 0.5, 0.6667, 0.4819], ["C", 0.5, 0.1667, 0.4819], ["C", 0.6667, 0.5, 0.4819], ["C", 0.8333, 0.8333, 0.4819], ["C", 0.6667, 1.0, 0.4819], ["C", 0.8333, 0.3333, 0.4819], ["C", 0.0, 0.6667, 0.4819], ["C", 0.0, 0.1667, 0.4819], ["Si", 0.1667, 0.5, 0.4442], ["Si", 0.3333, 0.8333, 0.4442], ["Si", 0.1667, 1.0, 0.4442], ["Si", 0.3333, 0.3333, 0.4442], ["Si", 0.5, 0.6667, 0.4442], ["Si", 0.5, 0.1667, 0.4442], ["Si", 0.6667, 0.5, 0.4442], ["Si", 0.8333, 0.8333, 0.4442], ["Si", 0.6667, 1.0, 0.4442], ["Si", 0.8333, 0.3333, 0.4442], ["Si", 0.0, 0.6667, 0.4442], ["Si", 0.0, 0.1667, 0.4442], ["C", 0.1667, 0.6667, 0.4317], ["C", 0.3333, 0.0, 0.4317], ["C", 0.1667, 0.1667, 0.4317], ["C", 0.3333, 0.5, 0.4317], ["C", 0.5, 0.8333, 0.4317], ["C", 0.5, 0.3333, 0.4317], ["C", 0.6667, 0.6667, 0.4317], ["C", 0.8333, 0.0, 0.4317], ["C", 0.6667, 0.1667, 0.4317], ["C", 0.8333, 0.5, 0.4317], ["C", 0.0, 0.8333, 0.4317], ["C", 0.0, 0.3333, 0.4317], ["Si", 0.1667, 0.6667, 0.3942], ["Si", 0.3333, 0.0, 0.3942], ["Si", 0.1667, 0.1667, 0.3942], ["Si", 0.3333, 0.5, 0.3942], ["Si", 0.5, 0.8333, 0.3942], ["Si", 0.5, 0.3333, 0.3942], ["Si", 0.6667, 0.6667, 0.3942], ["Si", 0.8333, 0.0, 0.3942], ["Si", 0.6667, 0.1667, 0.3942], ["Si", 0.8333, 0.5, 0.3942], ["Si", 0.0, 0.8333, 0.3942], ["Si", 0.0, 0.3333, 0.3942], ["C", 1.0, 0.5, 0.3818], ["C", 0.1667, 0.8333, 0.3818], ["C", 0.0, 0.0, 0.3818], ["C", 0.1667, 0.3333, 0.3818], ["C", 0.3333, 0.6667, 0.3818], ["C", 0.3333, 0.1667, 0.3818], ["C", 0.5, 0.5, 0.3818], ["C", 0.6667, 0.8333, 0.3818], ["C", 0.5, 1.0, 0.3818], ["C", 0.6667, 0.3333, 0.3818], ["C", 0.8333, 0.6667, 0.3818], ["C", 0.8333, 0.1667, 0.3818], ["Si", 1.0, 0.5, 0.3442], ["Si", 0.1667, 0.8333, 0.3442], ["Si", 0.0, 0.0, 0.3442], ["Si", 0.1667, 0.3333, 0.3442], ["Si", 0.3333, 0.6667, 0.3442], ["Si", 0.3333, 0.1667, 0.3442], ["Si", 0.5, 0.5, 0.3442], ["Si", 0.6667, 0.8333, 0.3442], ["Si", 0.5, 1.0, 0.3442], ["Si", 0.6667, 0.3333, 0.3442], ["Si", 0.8333, 0.6667, 0.3442], ["Si", 0.8333, 0.1667, 0.3442], ["C", 0.1667, 0.6667, 0.3317], ["C", 0.3333, 0.0, 0.3317], ["C", 0.1667, 0.1667, 0.3317], ["C", 0.3333, 0.5, 0.3317], ["C", 0.5, 0.8333, 0.3317], ["C", 0.5, 0.3333, 0.3317], ["C", 0.6667, 0.6667, 0.3317], ["C", 0.8333, 0.0, 0.3317], ["C", 0.6667, 0.1667, 0.3317], ["C", 0.8333, 0.5, 0.3317], ["C", 0.0, 0.8333, 0.3317], ["C", 0.0, 0.3333, 0.3317], ["H", 0.1667, 0.6667, 0.3105], ["H", 0.3333, 0.0, 0.3105], ["H", 0.1667, 0.1667, 0.3105], ["H", 0.3333, 0.5, 0.3105], ["H", 0.5, 0.8333, 0.3105], ["H", 0.5, 0.3333, 0.3105], ["H", 0.6667, 0.6667, 0.3105], ["H", 0.8333, 0.0, 0.3105], ["H", 0.6667, 0.1667, 0.3105], ["H", 0.8333, 0.5, 0.3105], ["H", 0.0, 0.8333, 0.3105], ["H", 0.0, 0.3333, 0.3105], ["Si", 0.9995, 0.5018, 0.9982], ["Si", 0.1686, 0.834, 0.007], ["Si", 0.9982, 0.9996, 0.9999], ["Si", 0.1647, 0.3323, 0.999], ["Si", 0.3371, 0.6671, 0.998], ["Si", 0.3315, 0.1703, 0.9996], ["Si", 0.4969, 0.4995, 0.9991], ["Si", 0.6663, 0.832, 0.0103], ["Si", 0.5036, 0.0016, 0.9985], ["Si", 0.6659, 0.3366, 0.9969], ["Si", 0.8307, 0.6638, 0.9979], ["Si", 0.8298, 0.1657, 0.9982], ["C", 0.1695, 0.6672, 0.0122], ["C", 0.3356, 0.0026, 0.012], ["C", 0.1636, 0.1652, 0.0127], ["C", 0.3315, 0.4997, 0.0119], ["C", 0.4997, 0.834, 0.0131], ["C", 0.4997, 0.3344, 0.0118], ["C", 0.6667, 0.6647, 0.0129], ["C", 0.8338, 0.0006, 0.0132], ["C", 0.666, 0.1696, 0.0114], ["C", 0.8325, 0.5008, 0.0115], ["C", 0.9985, 0.8318, 0.0116], ["C", 0.9981, 0.3333, 0.0113], ["Si", 0.1669, 0.6654, 0.0502], ["Si", 0.3348, 0.0016, 0.0502], ["Si", 0.1664, 0.167, 0.0497], ["Si", 0.3325, 0.4992, 0.0493], ["Si", 0.499, 0.8333, 0.0508], ["Si", 0.4998, 0.3334, 0.0492], ["Si", 0.6663, 0.6643, 0.0508], ["Si", 0.8347, 0.0021, 0.0509], ["Si", 0.667, 0.1685, 0.0489], ["Si", 0.8327, 0.4992, 0.0489], ["Si", 0.9993, 0.8325, 0.0503], ["Si", 0.9989, 0.3334, 0.0489], ["C", 0.1667, 0.5, 0.0624], ["C", 0.3333, 0.8333, 0.0624], ["C", 0.1667, 1.0, 0.0624], ["C", 0.3333, 0.3333, 0.0624], ["C", 0.5, 0.6667, 0.0624], ["C", 0.5, 0.1667, 0.0624], ["C", 0.6667, 0.5, 0.0624], ["C", 0.8333, 0.8333, 0.0624], ["C", 0.6667, 1.0, 0.0624], ["C", 0.8333, 0.3333, 0.0624], ["C", 0.0, 0.6667, 0.0624], ["C", 0.0, 0.1667, 0.0624], ["Si", 0.1667, 0.5, 0.1], ["Si", 0.3333, 0.8333, 0.1], ["Si", 0.1667, 1.0, 0.1], ["Si", 0.3333, 0.3333, 0.1], ["Si", 0.5, 0.6667, 0.1], ["Si", 0.5, 0.1667, 0.1], ["Si", 0.6667, 0.5, 0.1], ["Si", 0.8333, 0.8333, 0.1], ["Si", 0.6667, 1.0, 0.1], ["Si", 0.8333, 0.3333, 0.1], ["Si", 0.0, 0.6667, 0.1], ["Si", 0.0, 0.1667, 0.1], ["C", 0.1667, 0.6667, 0.1125], ["C", 0.3333, 0.0, 0.1125], ["C", 0.1667, 0.1667, 0.1125], ["C", 0.3333, 0.5, 0.1125], ["C", 0.5, 0.8333, 0.1125], ["C", 0.5, 0.3333, 0.1125], ["C", 0.6667, 0.6667, 0.1125], ["C", 0.8333, 0.0, 0.1125], ["C", 0.6667, 0.1667, 0.1125], ["C", 0.8333, 0.5, 0.1125], ["C", 0.0, 0.8333, 0.1125], ["C", 0.0, 0.3333, 0.1125], ["Si", 0.1667, 0.6667, 0.15], ["Si", 0.3333, 0.0, 0.15], ["Si", 0.1667, 0.1667, 0.15], ["Si", 0.3333, 0.5, 0.15], ["Si", 0.5, 0.8333, 0.15], ["Si", 0.5, 0.3333, 0.15], ["Si", 0.6667, 0.6667, 0.15], ["Si", 0.8333, 0.0, 0.15], ["Si", 0.6667, 0.1667, 0.15], ["Si", 0.8333, 0.5, 0.15], ["Si", 0.0, 0.8333, 0.15], ["Si", 0.0, 0.3333, 0.15], ["C", 1.0, 0.5, 0.1624], ["C", 0.1667, 0.8333, 0.1624], ["C", 0.0, 0.0, 0.1624], ["C", 0.1667, 0.3333, 0.1624], ["C", 0.3333, 0.6667, 0.1624], ["C", 0.3333, 0.1667, 0.1624], ["C", 0.5, 0.5, 0.1624], ["C", 0.6667, 0.8333, 0.1624], ["C", 0.5, 1.0, 0.1624], ["C", 0.6667, 0.3333, 0.1624], ["C", 0.8333, 0.6667, 0.1624], ["C", 0.8333, 0.1667, 0.1624], ["Si", 1.0, 0.5, 0.2], ["Si", 0.1667, 0.8333, 0.2], ["Si", 0.0, 0.0, 0.2], ["Si", 0.1667, 0.3333, 0.2], ["Si", 0.3333, 0.6667, 0.2], ["Si", 0.3333, 0.1667, 0.2], ["Si", 0.5, 0.5, 0.2], ["Si", 0.6667, 0.8333, 0.2], ["Si", 0.5, 1.0, 0.2], ["Si", 0.6667, 0.3333, 0.2], ["Si", 0.8333, 0.6667, 0.2], ["Si", 0.8333, 0.1667, 0.2], ["C", 0.1667, 0.6667, 0.2125], ["C", 0.3333, 0.0, 0.2125], ["C", 0.1667, 0.1667, 0.2125], ["C", 0.3333, 0.5, 0.2125], ["C", 0.5, 0.8333, 0.2125], ["C", 0.5, 0.3333, 0.2125], ["C", 0.6667, 0.6667, 0.2125], ["C", 0.8333, 0.0, 0.2125], ["C", 0.6667, 0.1667, 0.2125], ["C", 0.8333, 0.5, 0.2125], ["C", 0.0, 0.8333, 0.2125], ["C", 0.0, 0.3333, 0.2125], ["H", 0.1667, 0.6667, 0.2338], ["H", 0.3333, 0.0, 0.2338], ["H", 0.1667, 0.1667, 0.2338], ["H", 0.3333, 0.5, 0.2338], ["H", 0.5, 0.8333, 0.2338], ["H", 0.5, 0.3333, 0.2338], ["H", 0.6667, 0.6667, 0.2338], ["H", 0.8333, 0.0, 0.2338], ["H", 0.6667, 0.1667, 0.2338], ["H", 0.8333, 0.5, 0.2338], ["H", 0.0, 0.8333, 0.2338], ["H", 0.0, 0.3333, 0.2338], ["O", 0.8777, 0.7949, 0.7944], ["O", 0.3709, 0.3969, 0.7894], ["Ba", 0.5168, 0.4788, 0.6706], ["O", 0.1836, 0.0012, 0.9252], ["Ba", 0.6144, 0.1932, 0.8537], ["O", 0.3398, 0.5455, 0.7106], ["O", 0.8195, 0.67, 0.966], ["O", 0.8102, 0.5356, 0.911], ["O", 0.3523, 0.4964, 0.6288], ["O", 0.7171, 0.4529, 0.6927], ["O", 0.4127, 0.0001, 0.8833], ["O", 0.4143, 0.257, 0.8418], ["O", 0.0983, 0.1288, 0.8311], ["O", 0.1189, 0.1923, 0.7091], ["Ba", 0.3659, 0.7415, 0.6748], ["O", 0.5036, 0.8265, 0.6285], ["O", 0.9493, 0.6003, 0.7282], ["O", 0.0325, 0.8668, 0.6328], ["Ba", 0.0859, 0.3965, 0.609], ["O", 0.0415, 0.3371, 0.788], ["Ba", 0.4077, 0.2911, 0.6055], ["O", 0.2544, 0.0807, 0.5744], ["O", 0.0804, 0.6188, 0.7868], ["Ba", 0.5478, 0.1, 0.7762], ["O", 0.1855, 0.3035, 0.5755], ["Hf", 0.8943, 0.0663, 0.7139], ["Ba", 0.9793, 0.9946, 0.5972], ["Hf", 0.2851, 0.219, 0.812], ["O", 0.762, 0.2129, 0.8133], ["O", 0.5194, 0.842, 0.7823], ["Ba", 0.0566, 0.7264, 0.9324], ["Ba", 0.0886, 0.3574, 0.6744], ["O", 0.753, 0.5056, 0.8485], ["O", 0.3561, 0.6819, 0.9667], ["Hf", 0.9265, 0.415, 0.8019], ["Hf", 0.1449, 0.1365, 0.9444], ["Ba", 0.4709, 0.123, 0.9294], ["O", 0.3357, 0.6579, 0.5787], ["O", 0.9837, 0.9911, 0.9676], ["O", 0.0079, 0.5316, 0.578], ["Ba", 0.5804, 0.7658, 0.7392], ["Ba", 0.1955, 0.0432, 0.8762], ["O", 0.5126, 0.5222, 0.5777], ["Ba", 0.7826, 0.8907, 0.656], ["Ba", 0.079, 0.8049, 0.8172], ["O", 0.9236, 0.9018, 0.6979], ["Ba", 0.3121, 0.6004, 0.8035], ["O", 0.2841, 0.065, 0.7909], ["O", 0.9414, 0.1478, 0.6384], ["O", 0.7834, 0.4083, 0.7727], ["O", 0.6653, 0.3495, 0.9647], ["Ba", 0.0015, 0.8399, 0.7482], ["O", 0.856, 0.1674, 0.5775], ["Ba", 0.3511, 0.3288, 0.7389], ["O", 0.6611, 0.3298, 0.5802], ["Hf", 0.7348, 0.4521, 0.7332], ["O", 0.2612, 0.8841, 0.6882], ["Ba", 0.2313, 0.8004, 0.609], ["Hf", 0.9105, 0.5339, 0.8727], ["O", 0.468, 0.9868, 0.5768], ["O", 0.1001, 0.5886, 0.6459], ["O", 0.8583, 0.9946, 0.7497], ["Hf", 0.5024, 0.6638, 0.6074], ["O", 0.113, 0.5543, 0.9022], ["Hf", 0.6524, 0.5154, 0.937], ["O", 0.8897, 0.2579, 0.709], ["Ba", 0.8599, 0.0359, 0.7989], ["O", 0.6649, 0.8357, 0.5789], ["O", 0.5007, 0.9849, 0.9672], ["O", 0.1658, 0.3193, 0.967], ["O", 0.4571, 0.2368, 0.6529], ["O", 0.6436, 0.5603, 0.7451], ["Ba", 0.314, 0.5062, 0.9294], ["O", 0.0514, 0.7556, 0.872], ["Ba", 0.0799, 0.3275, 0.863], ["Ba", 0.2892, 0.7369, 0.8707], ["O", 0.5125, 0.5182, 0.9675], ["O", 0.02, 0.5109, 0.8391], ["O", 0.3197, 0.1662, 0.9678], ["O", 0.6818, 0.9543, 0.6984], ["Ba", 0.6071, 0.1659, 0.6895], ["O", 0.1079, 0.2235, 0.9132], ["O", 0.8407, 0.3194, 0.8811], ["O", 0.871, 0.7206, 0.5753], ["O", 0.6161, 0.6647, 0.9194], ["Ba", 0.0836, 0.474, 0.7414], ["O", 0.6531, 0.6482, 0.6296], ["O", 0.8199, 0.1384, 0.9669], ["O", 0.4822, 0.3626, 0.9176], ["Ba", 0.9781, 0.6822, 0.679], ["Ba", 0.6669, 0.5469, 0.7984], ["Ba", 0.6607, 0.0932, 0.61], ["O", 0.5537, 0.2462, 0.7333], ["Ba", 0.8257, 0.5609, 0.6121], ["O", 0.3443, 0.5442, 0.8529], ["Ba", 0.1921, 0.0538, 0.6714], ["Ba", 0.908, 0.3319, 0.9302], ["O", 0.0147, 0.522, 0.9669], ["Ba", 0.54, 0.5055, 0.872], ["Ba", 0.6583, 0.8621, 0.9495]]}, "definitions": "The barrier for holes is the channel's valence edge less the insulator's, and that for electrons is the insulator's conduction edge less the channel's. By our own rule, the glass's valence edge passes over one filled level for every 20 anions, which in oxides usually puts it 0.2 to 0.7 eV under the highest, and with nitrogen can put it further. Its conduction edge passes over up to as many empty levels that are spread over fewer than ten atoms.", "run_times": ["r²SCAN and HSE06 on the channel's crystal (8 atoms): 8 s on 16 vCPUs (Intel Xeon).", "melt, quench and vibrations of the glass with PET-MAD, 6 runs (88 atoms): 1,099 to 1,543 s each on 4 vCPUs (AMD EPYC, Intel Xeon).", "r²SCAN relaxation of the glass in the DFT code, 6 runs (88 atoms): 592 to 990 s each on 16 vCPUs (AMD EPYC).", "levels of the glass in the DFT code, once with HSE06 and twice with dielectric-dependent PBE0, 6 runs (88 atoms): 307 to 771 s each on 16 vCPUs (AMD EPYC, Intel Xeon).", "melt and quench of the insulator on the channel with PET-MAD, 10 runs (268 atoms): 663 to 1,991 s each on 16 vCPUs (AMD EPYC, Intel Xeon).", "r²SCAN relaxation of the stack in the DFT code, 10 runs (364 atoms): 347 to 569 s each on 16 vCPUs (AMD EPYC, Intel Xeon)."]}